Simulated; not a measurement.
{"formula": "Ti5CuSb3", "space_group": "P6_3/mcm", "property": "vacancy", "of": {"defect": "Sb vacancy", "ends_as": "Cu on Sb's site beside a vacancy of Cu", "charge": 0}, "method": {"name": "r²SCAN supercell, relaxed in a fixed cell", "program": "dft", "known_error": "In 25 pure metals the vacancy's energy was 0.3 eV from the measured one on average and up to 1.1 eV off; no alloy or metallic compound was checked, and of magnetic compounds only two oxides, whose O vacancies were 0.3 and 0.9 eV too high."}, "notes": ["It is in a supercell of 54 atoms that repeats every 9.8 Å.", "In the compound the chemical potential of Sb is at most its element's, and wherever it is lower, the vacancy costs less by as much.", "The values leave out spin–orbit coupling."], "values": {"formation_energy_with_its_atom_put_in_its_element_eV": 2.47, "the_same_with_no_atom_moved_eV": 4.13, "element_as": "rhombohedral Sb (space group R-3m)", "change_of_net_moment_muB": null}, "structure": {"cell": {"a": 8.145, "c": 5.476}, "sites": [["Ti", "4d", "1/3", "2/3", 0], ["Ti", "6g", 0.2671, 0, 0.25], ["Cu", "2b", 0, 0, 0], ["Sb", "6g", 0.617, 0, 0.25]], "relaxed_in": "r²SCAN", "starting_structure": "a calculated one from the Materials Project"}, "ground_state": {"method": "r²SCAN", "program": "dft", "energy_above_hull_meV_per_atom": 0, "magnetic_order": "none"}, "notes_on_the_results": {"notes": ["Relaxing moves the nearest atoms: 9 Ti by 0.02 to 0.26 Å inwards. One Cu atom moves into the empty site and leaves its own, so the defect is an antisite beside a vacancy of Cu. The distances that shorten by 0.4 Å or more, to under 3.6 Å, are 1 Cu–Ti from 6.12 to 2.63 Å, 2 Ti–Ti from 3.50 to 3.05 Å, 3 Cu–Ti from 4.68 to 2.81 Å, 2 Cu–Ti from 5.44 to 2.82 Å, 1 Ti–Ti from 3.77 to 3.27 Å, 1 Cu–Sb from 5.21 to 3.16 Å and 1 more, which may include new bonds.", "Some of its spins oppose each other, with up to 0.5 μB on one atom. A state with another net moment lies within 0.02 eV of this one, so its moment is unsure.", "A learned potential (PET-OMat) gave DFT its first guess, and found no other low minimum by pushing the atoms around this vacancy. The potential also relaxed nearby atoms of other elements into the empty site. Only its lowest result was a further starting structure for DFT, with one Cu moved in from 3.4 Å away. That led to the lowest form. A form with the site still empty could persist behind a barrier, which wasn't calculated. Such a search can miss a still lower form. Also relaxed: the same site from its first guess, 1.46 eV higher (its largest move is Ti's 0.23 Å)."]}, "run_times": {"this_property": ["The learned potential PET-OMat, relaxations of a supercell with a vacancy (53 atoms, 1 defect position): 33 s on 16 vCPUs (AMD EPYC).", "r²SCAN relaxation in a fixed cell (53 atoms, 3×3×3 k-mesh, 5 steps): 72 s on 16 vCPUs (AMD EPYC).", "r²SCAN single point, 5 runs: from 33 s (18 atoms, 480 k-points) to 3.8 min (53 atoms, 3×3×3 k-mesh, spin-polarised) on 16 vCPUs (AMD EPYC), summing to 12 min.", "r²SCAN single point (18 atoms, 81 k-points): 14 s on 4 vCPUs (AMD EPYC).", "r²SCAN relaxation in a fixed cell, 4 runs (3×3×3 k-mesh): from 81 s (54 atoms, 4 steps) to 9.0 min (53 atoms, spin-polarised, 6 steps) on 16 vCPUs (Intel Xeon), summing to 18 min.", "r²SCAN single point, 6 runs (53 atoms, 3×3×3 k-mesh, spin-polarised): 3.1 to 19 min each on 16 vCPUs (Intel Xeon), summing to 52 min.", "r²SCAN single point (53 atoms, 160 k-points, spin-polarised): 8.9 min on 32 vCPUs (Intel Xeon).", "Together these used 27 vCPU-hours.", "Its runs, timed or not, include those on the perfect crystal, but not any shared ones behind its element's energy.", "Besides those, the learned potential PET-OMat, relaxations with an atom of another element moved into the empty site: 8 min on 16 vCPUs (AMD EPYC), for 64 vacancies at once."]}}